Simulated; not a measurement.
{"material": "amorphous SiO₂/largely crystalline HfO₂ with an oxide layer of 75% Zr and 25% Y", "family": "dipole layers between amorphous silica and largely crystalline hafnia", "design": {"dopant": "Y", "codopant": "Zr", "share": 75}, "added_cations_1e14_per_cm2": {"Y": 1.81, "Zr": 5.44}, "method": "Learned potentials made this structure. NEP89 quenched the two films, and PET-MAD relaxed them, and then, with every mass set to 25 u, melted the middle of the stack at 5000 K, held it at 3200 K for 4.5 ps, cooled it to 1400 K in 9 ps and then to 100 K, and relaxed it. r²SCAN at 500 eV (PAW, Γ point, dipole correction) then relaxed it for up to 12 steps, towards 0.12 eV/Å. Atoms tagged 0 stayed where the potentials put them, and those tagged 2 moved as one body. The undoped stacks' and crystalline oxides' values were calculated beforehand in the DFT code, with the same PAW files. A threshold shift is the vacuum step of a blank, which is the same stack with a layer of HfO₂, less this stack's.", "check_against_measurements": "This method missed its check: for six elements, differences between mean shifts were 0.32 V off, where 0.25 was allowed and predicting no change gives 0.44. That supports a large change's direction, and not its size. The other quantities are unchecked. Measured with Y alone, in other stacks: −0.14 V for 0.1 nm of its oxide, and −0.22 V for 0.7 nm (Zheng et al., IEEE Transactions on Electron Devices, 2022). No measured shift was compared for Zr.", "limits": "There is no silicon channel, gate metal or fixed charge, and the layer was put at the interface by hand. The potentials have no explicit long-range electrostatics. PET-MAD's energies favour large dipoles more than r²SCAN's do, so it probably exaggerates differences between layers. The slab's free faces can set its gap. The melt's height is fixed by an assumed volume for each oxide, which the added thickness mostly repeats.", "note": "This is one small glass. Its step scatters from glass to glass by 0.6 to 1.2 V, depending on the layer, so only the mean of many is a prediction. A state's shares are as the DFT code divides it among the atoms, and another division would give other shares.", "zero_of_the_shifts": "The blank only adds HfO₂ to HfO₂, which should shift nothing, yet its vacuum step lies 0.26 ± 0.05 V from that of the stack with no layer, for an unknown cause. So the zero of these shifts is unsure by about that much, and those from the blank were mostly more negative than the measured ones. This layer's mean shift is negative from the blank and positive from the stack with no layer, so the calculation doesn't show which way it moves a threshold.", "threshold_shift_of_all_cells_V": {"mean": -0.12, "standard_error": 0.061, "cells": 127, "mean_from_the_stack_with_no_layer": 0.141}, "r2SCAN": {"vacuum_step_hafnia_less_silica_eV": -1.755, "slab_gap_eV": 3.813, "highest_filled_state_shares": {"Si": 0.05, "O": 0.95, "Hf": 0.0, "Y": 0.0, "Zr": 0.01}, "lowest_empty_state_shares": {"Si": 0.01, "O": 0.31, "Hf": 0.04, "Y": 0.02, "Zr": 0.61}, "threshold_shift_V": -0.111, "largest_force_left_eV_per_angstrom": 0.102, "dopants": {"Y": {"effective_coordination_number": 6.44, "oxygen_bond_angstrom": 2.314, "share_of_its_oxygens_on_Si": 0.25, "share_of_its_oxygens_on_Hf": 0.67}, "Zr": {"effective_coordination_number": 5.41, "oxygen_bond_angstrom": 2.07, "share_of_its_oxygens_on_Si": 0.38, "share_of_its_oxygens_on_Hf": 0.58}}, "Si_O_Si_bridges": 41, "oxygens_on_one_Si": 14, "O_O_bonds": 0}, "structure_from_the_learned_potentials": {"cell_angstrom": [10.5, 10.5, 29.0], "elements": "Si O O O O Si O Si O O O O O O O O Si O O O O Si Si O Si Si Si Si O O O O O O O O O Si O O O Si Si O O O Si O Si Si Si Si O O Si O O O O O O O Si Si O O Si Si O Si O O O O O O O Hf O O O O O O Hf Hf Hf Hf Hf Hf Hf O O Hf Hf Hf Hf Hf Hf Hf Hf Hf Hf O O O O O Hf O O O Hf O O Hf O O O O O O O O O O O O O Hf O O Hf O O O O O Hf O O O O O O O O Y O O O Zr O O O O Zr O O Zr O Zr Zr O O Zr Y", "tags": "00000110011001011111111110001000100000011011111001110100100101001111111022111212111212111222212111111221221221112122111222122212221122221112211211111111111111111111111", "positions_angstrom": [[9.438, 1.567, 7.23], [3.667, 6.087, 7.389], [10.252, 8.343, 5.609], [7.912, 2.169, 7.383], [0.241, 3.894, 8.511], [0.985, 9.393, 10.673], [5.075, 5.305, 14.86], [0.986, 3.529, 7.138], [6.335, 0.138, 7.144], [8.863, 8.268, 13.08], [8.784, 4.255, 10.48], [3.45, 8.221, 8.913], [4.907, 9.695, 5.252], [0.178, 2.272, 11.147], [9.073, 8.654, 8.109], [3.135, 7.725, 14.047], [2.247, 7.14, 15.299], [2.265, 1.396, 12.622], [0.694, 5.204, 10.582], [6.874, 5.917, 18.005], [1.888, 8.963, 11.956], [5.25, 7.976, 10.756], [7.874, 8.682, 11.897], [0.656, 6.999, 14.98], [9.998, 4.866, 9.551], [6.342, 1.71, 7.5], [2.511, 9.424, 8.322], [1.383, 8.343, 5.813], [8.895, 8.746, 16.176], [2.467, 2.821, 7.26], [5.47, 8.047, 7.193], [5.261, 2.635, 6.683], [9.607, 5.327, 12.711], [9.355, 0.16, 6.449], [1.267, 4.969, 6.464], [10.402, 2.577, 6.374], [9.43, 6.233, 8.849], [3.481, 10.419, 5.664], [10.253, 1.352, 8.624], [1.919, 10.176, 9.598], [5.4, 6.865, 9.546], [2.72, 5.62, 6.143], [3.736, 1.437, 13.378], [6.895, 4.984, 12.201], [5.849, 1.717, 9.051], [3.745, 0.305, 14.57], [8.964, 2.292, 14.324], [7.583, 8.795, 5.864], [6.082, 9.27, 6.329], [8.382, 4.354, 12.063], [2.639, 7.653, 12.502], [9.458, 7.755, 9.362], [2.229, 6.995, 5.379], [9.088, 3.487, 15.462], [9.071, 9.065, 6.52], [2.196, 9.582, 5.094], [4.901, 1.317, 12.26], [1.453, 8.596, 7.419], [3.56, 4.339, 5.476], [8.362, 8.078, 10.483], [3.37, 10.364, 7.305], [0.426, 8.029, 10.004], [4.518, 7.212, 8.202], [3.714, 2.834, 6.163], [3.554, 0.928, 17.918], [2.528, 5.584, 15.698], [0.919, 2.268, 12.599], [0.677, 5.19, 12.176], [3.799, 2.882, 14.122], [9.75, 1.263, 10.222], [1.261, 3.858, 12.88], [3.457, 1.497, 5.233], [0.356, 9.873, 21.879], [3.86, 2.099, 22.088], [7.433, 6.352, 14.528], [7.991, 0.605, 17.99], [5.566, 3.323, 16.446], [7.358, 0.627, 23.468], [5.685, 0.755, 19.651], [7.354, 9.873, 21.881], [0.148, 3.602, 18.255], [5.61, 3.479, 20.138], [2.031, 3.505, 20.141], [5.606, 7.034, 23.899], [5.497, 2.272, 18.203], [3.858, 0.625, 23.467], [9.159, 2.149, 18.725], [7.452, 10.021, 19.768], [4.214, 9.954, 16.289], [2.107, 8.464, 22.364], [9.107, 3.217, 22.384], [9.105, 4.591, 23.853], [2.108, 1.777, 23.903], [7.407, 10.211, 16.247], [5.607, 8.464, 22.364], [0.376, 10.122, 19.774], [2.017, 2.263, 18.415], [3.776, 3.898, 15.753], [7.297, 4.779, 19.752], [3.852, 4.882, 19.807], [3.881, 10.246, 19.773], [7.356, 5.883, 23.478], [3.856, 5.884, 23.478], [5.667, 8.764, 20.272], [9.106, 7.033, 23.899], [5.605, 9.838, 23.831], [5.726, 0.735, 16.798], [2.105, 4.591, 23.852], [5.608, 3.216, 22.384], [5.618, 6.029, 20.19], [9.103, 6.083, 16.533], [2.585, 8.215, 16.451], [0.356, 5.883, 23.477], [7.339, 8.587, 18.255], [3.855, 4.624, 21.899], [0.358, 0.627, 23.467], [0.373, 8.684, 18.303], [7.444, 3.29, 18.248], [9.112, 8.744, 20.171], [0.356, 4.625, 21.897], [5.606, 4.592, 23.852], [7.357, 4.626, 21.898], [2.181, 8.769, 20.168], [0.357, 2.102, 22.088], [9.11, 9.836, 23.832], [2.106, 7.033, 23.897], [2.122, 6.048, 20.076], [3.857, 7.347, 22.082], [0.356, 7.347, 22.08], [9.107, 8.462, 22.364], [5.834, 8.947, 15.79], [9.078, 3.536, 20.28], [2.109, 3.216, 22.384], [9.108, 1.776, 23.906], [7.356, 7.346, 22.081], [7.359, 2.101, 22.089], [2.131, 0.79, 20.0], [9.129, 0.802, 20.206], [0.37, 4.96, 19.786], [5.61, 1.776, 23.906], [2.108, 9.838, 23.832], [3.907, 6.292, 18.264], [9.06, 6.017, 19.604], [3.852, 9.872, 21.879], [4.04, 7.338, 11.722], [8.121, 1.058, 14.951], [8.186, 1.449, 10.332], [0.451, 4.675, 16.282], [1.647, 6.4, 12.543], [0.332, 1.051, 18.237], [0.695, 6.164, 18.027], [5.899, 6.196, 13.369], [4.089, 8.897, 18.266], [2.014, 3.064, 16.473], [5.347, 9.504, 10.351], [7.398, 10.167, 12.017], [9.216, 7.487, 18.136], [3.822, 3.504, 18.279], [10.439, 1.803, 13.816], [6.229, 0.821, 10.812], [6.417, 7.774, 11.97], [2.201, 7.519, 18.522], [9.195, 7.379, 14.814], [8.309, 3.006, 12.979], [10.211, 10.33, 10.924], [5.612, 7.404, 18.691], [7.217, 4.746, 16.173]]}, "structure_after_r2SCAN": {"cell_angstrom": [10.5, 10.5, 29.0], "elements": "Si O O O O Si O Si O O O O O O O O Si O O O O Si Si O Si Si Si Si O O O O O O O O O Si O O O Si Si O O O Si O Si Si Si Si O O Si O O O O O O O Si Si O O Si Si O Si O O O O O O O Hf O O O O O O Hf Hf Hf Hf Hf Hf Hf O O Hf Hf Hf Hf Hf Hf Hf Hf Hf Hf O O O O O Hf O O O Hf O O Hf O O O O O O O O O O O O O Hf O O Hf O O O O O Hf O O O O O O O O Y O O O Zr O O O O Zr O O Zr O Zr Zr O O Zr Y", "tags": "00000110011001011111111110001000100000011011111001110100100101001111111022111212111212111222212111111221221221112122111222122212221122221112211211111111111111111111111", "positions_angstrom": [[9.438, 1.567, 7.23], [3.667, 6.087, 7.389], [10.252, 8.343, 5.609], [7.912, 2.169, 7.383], [0.241, 3.894, 8.511], [0.988, 9.415, 10.673], [5.319, 5.505, 14.973], [0.986, 3.529, 7.138], [6.335, 0.138, 7.144], [8.97, 8.35, 13.0], [8.876, 4.287, 10.527], [3.45, 8.221, 8.913], [4.907, 9.695, 5.252], [0.305, 2.279, 11.116], [9.073, 8.654, 8.109], [3.351, 7.799, 13.94], [2.496, 7.282, 15.238], [2.448, 1.535, 12.59], [0.772, 5.264, 10.535], [7.128, 6.112, 17.902], [1.886, 9.016, 11.97], [5.324, 8.04, 10.692], [7.924, 8.75, 11.861], [0.907, 7.163, 14.913], [10.046, 4.892, 9.55], [6.342, 1.71, 7.5], [2.511, 9.424, 8.322], [1.383, 8.343, 5.813], [9.18, 8.86, 16.082], [2.467, 2.821, 7.26], [5.47, 8.047, 7.193], [5.261, 2.635, 6.683], [9.732, 5.449, 12.698], [9.355, 0.16, 6.449], [1.267, 4.969, 6.464], [10.402, 2.577, 6.374], [9.43, 6.233, 8.849], [3.481, 10.419, 5.664], [10.253, 1.352, 8.624], [1.925, 10.186, 9.594], [5.459, 6.896, 9.511], [2.72, 5.62, 6.143], [3.909, 1.638, 13.351], [7.014, 5.057, 12.256], [5.871, 1.767, 9.047], [3.961, 0.512, 14.542], [9.182, 2.369, 14.337], [7.583, 8.795, 5.864], [6.082, 9.27, 6.329], [8.5, 4.441, 12.103], [2.733, 7.73, 12.433], [9.472, 7.758, 9.353], [2.229, 6.995, 5.379], [9.359, 3.548, 15.48], [9.071, 9.065, 6.52], [2.196, 9.582, 5.094], [5.063, 1.494, 12.232], [1.453, 8.596, 7.419], [3.56, 4.339, 5.476], [8.361, 8.104, 10.451], [3.37, 10.364, 7.305], [0.43, 8.044, 10.014], [4.518, 7.212, 8.202], [3.714, 2.834, 6.163], [3.846, 1.169, 17.852], [2.771, 5.739, 15.669], [1.06, 2.33, 12.558], [0.786, 5.266, 12.128], [3.988, 3.101, 14.057], [9.808, 1.302, 10.231], [1.338, 3.928, 12.836], [3.457, 1.497, 5.233], [0.658, 10.128, 21.77], [4.162, 2.354, 21.978], [7.661, 6.475, 14.482], [8.285, 0.816, 17.899], [5.869, 3.367, 16.294], [7.661, 0.881, 23.359], [5.982, 0.976, 19.571], [7.656, 10.127, 21.772], [0.44, 3.827, 18.173], [5.876, 3.712, 20.024], [2.351, 3.75, 20.029], [5.908, 7.288, 23.79], [5.785, 2.459, 18.1], [4.16, 0.88, 23.358], [9.442, 2.368, 18.616], [7.743, 10.25, 19.66], [4.466, 10.109, 16.219], [2.409, 8.719, 22.255], [9.41, 3.472, 22.274], [9.407, 4.846, 23.744], [2.41, 2.031, 23.794], [7.646, 10.289, 16.226], [5.909, 8.718, 22.254], [0.662, 10.357, 19.67], [2.298, 2.484, 18.328], [4.044, 4.053, 15.739], [7.579, 5.012, 19.643], [4.146, 5.112, 19.69], [4.165, 10.479, 19.68], [7.658, 6.138, 23.369], [4.158, 6.138, 23.368], [5.97, 8.988, 20.159], [9.408, 7.287, 23.79], [5.908, 10.092, 23.722], [5.995, 0.814, 16.789], [2.407, 4.846, 23.743], [5.91, 3.47, 22.275], [5.909, 6.267, 20.09], [9.368, 6.218, 16.436], [2.859, 8.383, 16.356], [0.658, 6.137, 23.368], [7.617, 8.825, 18.122], [4.157, 4.878, 21.789], [0.66, 0.881, 23.358], [0.673, 8.926, 18.195], [7.718, 3.508, 18.155], [9.407, 8.973, 20.048], [0.658, 4.879, 21.788], [5.909, 4.846, 23.743], [7.659, 4.88, 21.788], [2.47, 9.008, 20.077], [0.659, 2.356, 21.979], [9.412, 10.091, 23.723], [2.408, 7.287, 23.788], [2.406, 6.284, 19.968], [4.159, 7.602, 21.973], [0.658, 7.601, 21.971], [9.409, 8.717, 22.255], [6.049, 9.057, 15.71], [9.371, 3.769, 20.172], [2.411, 3.47, 22.274], [9.41, 2.03, 23.796], [7.659, 7.601, 21.972], [7.661, 2.356, 21.98], [2.414, 1.025, 19.919], [9.418, 1.04, 20.109], [0.644, 5.196, 19.68], [5.912, 2.03, 23.797], [2.41, 10.093, 23.723], [4.191, 6.521, 18.172], [9.328, 6.241, 19.488], [4.154, 10.126, 21.77], [4.064, 7.453, 11.574], [8.328, 1.136, 14.93], [8.254, 1.552, 10.371], [0.699, 4.834, 16.188], [1.782, 6.447, 12.503], [0.621, 1.276, 18.145], [0.944, 6.408, 17.933], [6.073, 6.323, 13.408], [4.342, 9.116, 18.186], [2.258, 3.222, 16.393], [5.448, 9.564, 10.284], [7.45, 10.229, 12.022], [9.542, 7.696, 18.008], [4.126, 3.756, 18.112], [10.618, 1.831, 13.787], [6.313, 0.89, 10.791], [6.457, 7.85, 11.954], [2.48, 7.742, 18.44], [9.437, 7.492, 14.71], [8.487, 3.114, 13.036], [10.216, 10.352, 10.924], [5.894, 7.626, 18.579], [7.48, 4.877, 16.117]]}, "run_times": ["melt and quench of 2 cells with the learned potential PET-MAD, 64 runs (167 atoms): 2,131 to 6,857 s each on 4 vCPUs (AMD EPYC, Intel Xeon).", "r²SCAN relaxation, 127 runs (167 atoms): 118 to 1,053 s each on 16 vCPUs (AMD EPYC, Intel Xeon).", "HSE06 single point, 4 runs (167 atoms): 379 to 1,100 s each on 16 vCPUs (AMD EPYC)."]}